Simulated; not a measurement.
{"material": "amorphous PScO₄ on GaN", "family": "amorphous insulators on GaN and silicon carbide", "design": {"channel": "GaN", "host": "P", "guest": "Sc", "share": 0.5, "nitrogen": 0}, "what": "one periodic stack of amorphous PScO₄ and GaN(0001), with two interfaces", "formula": "Ga120Sc19H18N120O85P19", "method": "Quenched from the melt with the learned potential PET-MAD, and partly relaxed in r²SCAN with the channel's inner planes held. The barriers use this stack's line-up, HSE06 edges for the channel, and dielectric-dependent PBE0 edges for the vibrating glass. The channel is two mirrored halves, whose backs are capped with hydrogen and face each other across a gap.", "check_against_measurements": {"summary": "Barriers for holes were compared with 18 photoemission values from three groups, mostly of simple oxides on GaN. A change of insulator within one group's values was 0.63 eV off, against 1.03 eV for predicting no change, but among the metal oxides alone it was hardly better than predicting no change. Barriers for electrons failed the same check (1.6 eV off, no better than no change), and oxynitrides, the interface's own dipole and the other properties are unchecked.", "properties": {"barrier for holes": {"bar": "missed, with an error in a change of 0.63 eV, where 0.5 was allowed and predicting no change gives 1.03", "least_change_taken_as_resolved": "0.65 eV"}}, "failed": {"barrier for electrons": "an error in a change of 1.63 eV, against a bar of 0.50 and 1.60 for predicting no change"}}, "known_limit": "Against 12 measured cases on GaN and SiC, ten of this method's conduction edges were within about 0.8 eV, as often high as low. MgO's was about 3 eV too low, and that of an oxide of Al and Ti 1.5 eV too high. So a change in the barrier for electrons between insulators was no better than predicting none.", "caveats": ["By our own rule, a cell is partly crystallised if its cations' strongest Bragg peak is over half a perfect crystal's. Glassy ones have 0.15 to 0.4 of it, and some lie between.", "The hybrid's gaps of these glasses can miss those of real films by about 2 eV either way. Silica's is 9.9 eV against a measured 8.9 (Afanas'ev and Stesmans, 2000), and MgO's barriers on GaN are 2.3 eV for holes and 0.1 for electrons, against a measured 1.2 and 2.8 (Supardan and colleagues, 2019)."], "quench_ps": 13.8, "partly_crystallised": false, "strongest_bragg_peak_of_the_cations": 0.212, "barriers_ev": {"electrons": 3.507, "holes": 1.547}, "r2scan_gap_at_one_k_point_ev": 1.928, "largest_force_left_ev_angstrom": 0.098, "structure_from_learned_potential": {"lattice_angstrom": [[9.567, 5.524, 0.0], [-9.567, 5.524, 0.0], [0.0, 0.0, 46.32]], "sites_fractional": [["Ga", 0.0038, 0.5005, 0.6037], ["Ga", 0.1722, 0.8365, 0.6055], ["Ga", 0.0082, 0.9984, 0.6089], ["Ga", 0.1686, 0.3362, 0.603], ["Ga", 0.34, 0.6698, 0.603], ["Ga", 0.3371, 0.1755, 0.6064], ["Ga", 0.5056, 0.5037, 0.6041], ["Ga", 0.6742, 0.8356, 0.6078], ["Ga", 0.5065, 0.0014, 0.6039], ["Ga", 0.6772, 0.3362, 0.6063], ["Ga", 0.8365, 0.6679, 0.6075], ["Ga", 0.8381, 0.1649, 0.6038], ["N", 0.1703, 0.6691, 0.5918], ["N", 0.3385, 0.0074, 0.5929], ["N", 0.1692, 0.1677, 0.5922], ["N", 0.3371, 0.5028, 0.5906], ["N", 0.5079, 0.8357, 0.591], ["N", 0.5081, 0.3345, 0.5929], ["N", 0.6701, 0.668, 0.5917], ["N", 0.8436, 0.0013, 0.5924], ["N", 0.6705, 0.1675, 0.5915], ["N", 0.8379, 0.5028, 0.5917], ["N", 0.0063, 0.8338, 0.5922], ["N", 0.0033, 0.3341, 0.5901], ["Ga", 0.1667, 0.6672, 0.5494], ["Ga", 0.3337, 0.0013, 0.55], ["Ga", 0.1659, 0.1653, 0.5499], ["Ga", 0.334, 0.5005, 0.5489], ["Ga", 0.5023, 0.8338, 0.5493], ["Ga", 0.5013, 0.3331, 0.55], ["Ga", 0.6677, 0.6676, 0.55], ["Ga", 0.835, 0.9994, 0.5503], ["Ga", 0.6672, 0.1671, 0.5494], ["Ga", 0.8335, 0.5011, 0.5498], ["Ga", 0.0003, 0.8334, 0.5503], ["Ga", 0.0003, 0.3332, 0.5487], ["N", 0.0, 0.5, 0.5358], ["N", 0.1667, 0.8333, 0.5358], ["N", 0.0, 0.0, 0.5358], ["N", 0.1667, 0.3333, 0.5358], ["N", 0.3333, 0.6667, 0.5358], ["N", 0.3333, 0.1667, 0.5358], ["N", 0.5, 0.5, 0.5358], ["N", 0.6667, 0.8333, 0.5358], ["N", 0.5, 0.0, 0.5358], ["N", 0.6667, 0.3333, 0.5358], ["N", 0.8333, 0.6667, 0.5358], ["N", 0.8333, 0.1667, 0.5358], ["Ga", 0.0, 0.5, 0.4936], ["Ga", 0.1667, 0.8333, 0.4936], ["Ga", 0.0, 0.0, 0.4936], ["Ga", 0.1667, 0.3333, 0.4936], ["Ga", 0.3333, 0.6667, 0.4936], ["Ga", 0.3333, 0.1667, 0.4936], ["Ga", 0.5, 0.5, 0.4936], ["Ga", 0.6667, 0.8333, 0.4936], ["Ga", 0.5, 0.0, 0.4936], ["Ga", 0.6667, 0.3333, 0.4936], ["Ga", 0.8333, 0.6667, 0.4936], ["Ga", 0.8333, 0.1667, 0.4936], ["N", 0.1667, 0.6667, 0.4798], ["N", 0.3333, 1.0, 0.4798], ["N", 0.1667, 0.1667, 0.4798], ["N", 0.3333, 0.5, 0.4798], ["N", 0.5, 0.8333, 0.4798], ["N", 0.5, 0.3333, 0.4798], ["N", 0.6667, 0.6667, 0.4798], ["N", 0.8333, 1.0, 0.4798], ["N", 0.6667, 0.1667, 0.4798], ["N", 0.8333, 0.5, 0.4798], ["N", 0.0, 0.8333, 0.4798], ["N", 1.0, 0.3333, 0.4798], ["Ga", 0.1667, 0.6667, 0.4375], ["Ga", 0.3333, 1.0, 0.4375], ["Ga", 0.1667, 0.1667, 0.4375], ["Ga", 0.3333, 0.5, 0.4375], ["Ga", 0.5, 0.8333, 0.4375], ["Ga", 0.5, 0.3333, 0.4375], ["Ga", 0.6667, 0.6667, 0.4375], ["Ga", 0.8333, 1.0, 0.4375], ["Ga", 0.6667, 0.1667, 0.4375], ["Ga", 0.8333, 0.5, 0.4375], ["Ga", 0.0, 0.8333, 0.4375], ["Ga", 1.0, 0.3333, 0.4375], ["N", 0.0, 0.5, 0.4237], ["N", 0.1667, 0.8333, 0.4237], ["N", 0.0, 0.0, 0.4237], ["N", 0.1667, 0.3333, 0.4237], ["N", 0.3333, 0.6667, 0.4237], ["N", 0.3333, 0.1667, 0.4237], ["N", 0.5, 0.5, 0.4237], ["N", 0.6667, 0.8333, 0.4237], ["N", 0.5, 0.0, 0.4237], ["N", 0.6667, 0.3333, 0.4237], ["N", 0.8333, 0.6667, 0.4237], ["N", 0.8333, 0.1667, 0.4237], ["Ga", 0.0, 0.5, 0.3814], ["Ga", 0.1667, 0.8333, 0.3814], ["Ga", 0.0, 0.0, 0.3814], ["Ga", 0.1667, 0.3333, 0.3814], ["Ga", 0.3333, 0.6667, 0.3814], ["Ga", 0.3333, 0.1667, 0.3814], ["Ga", 0.5, 0.5, 0.3814], ["Ga", 0.6667, 0.8333, 0.3814], ["Ga", 0.5, 0.0, 0.3814], ["Ga", 0.6667, 0.3333, 0.3814], ["Ga", 0.8333, 0.6667, 0.3814], ["Ga", 0.8333, 0.1667, 0.3814], ["N", 0.1667, 0.6667, 0.3676], ["N", 0.3333, 1.0, 0.3676], ["N", 0.1667, 0.1667, 0.3676], ["N", 0.3333, 0.5, 0.3676], ["N", 0.5, 0.8333, 0.3676], ["N", 0.5, 0.3333, 0.3676], ["N", 0.6667, 0.6667, 0.3676], ["N", 0.8333, 1.0, 0.3676], ["N", 0.6667, 0.1667, 0.3676], ["N", 0.8333, 0.5, 0.3676], ["N", 0.0, 0.8333, 0.3676], ["N", 1.0, 0.3333, 0.3676], ["H", 0.3333, 1.0, 0.3456], ["H", 0.1667, 0.1667, 0.3456], ["H", 0.3333, 0.5, 0.3456], ["H", 0.5, 0.8333, 0.3456], ["H", 0.6667, 0.6667, 0.3456], ["H", 0.6667, 0.1667, 0.3456], ["H", 0.8333, 0.5, 0.3456], ["H", 0.0, 0.8333, 0.3456], ["H", 1.0, 0.3333, 0.3456], ["Ga", 0.9832, 0.49, 0.0008], ["Ga", 0.1666, 0.8354, 0.0035], ["Ga", 0.9996, 0.0015, 0.0015], ["Ga", 0.1608, 0.3331, 0.0006], ["Ga", 0.3262, 0.6618, 0.0008], ["Ga", 0.3379, 0.1745, 0.9984], ["Ga", 0.4999, 0.4997, 0.0022], ["Ga", 0.6609, 0.8333, 0.9999], ["Ga", 0.4948, 0.9988, 0.9977], ["Ga", 0.6795, 0.3412, 0.9977], ["Ga", 0.8368, 0.6744, 0.0015], ["Ga", 0.8344, 0.1718, 0.9983], ["N", 0.1577, 0.6613, 0.0132], ["N", 0.3331, 0.0057, 0.0135], ["N", 0.1684, 0.1692, 0.0128], ["N", 0.3303, 0.4977, 0.0139], ["N", 0.4929, 0.831, 0.0133], ["N", 0.5043, 0.3339, 0.014], ["N", 0.6668, 0.6703, 0.0134], ["N", 0.8301, 0.9997, 0.0128], ["N", 0.664, 0.1649, 0.0117], ["N", 0.8293, 0.5093, 0.0159], ["N", 0.0011, 0.8379, 0.0159], ["N", 0.9974, 0.3321, 0.0153], ["Ga", 0.1649, 0.665, 0.0561], ["Ga", 0.3347, 0.0022, 0.0559], ["Ga", 0.1679, 0.1672, 0.0557], ["Ga", 0.3327, 0.4993, 0.0563], ["Ga", 0.4992, 0.8336, 0.0557], ["Ga", 0.5011, 0.3327, 0.0557], ["Ga", 0.6672, 0.6673, 0.0561], ["Ga", 0.8327, 0.0003, 0.0556], ["Ga", 0.6665, 0.1668, 0.0547], ["Ga", 0.8321, 0.5006, 0.0568], ["Ga", 0.9997, 0.8336, 0.0572], ["Ga", 0.9993, 0.3327, 0.0566], ["N", 0.0, 0.5, 0.0699], ["N", 0.1667, 0.8333, 0.0699], ["N", 0.0, 0.0, 0.0699], ["N", 0.1667, 0.3333, 0.0699], ["N", 0.3333, 0.6667, 0.0699], ["N", 0.3333, 0.1667, 0.0699], ["N", 0.5, 0.5, 0.0699], ["N", 0.6667, 0.8333, 0.0699], ["N", 0.5, 0.0, 0.0699], ["N", 0.6667, 0.3333, 0.0699], ["N", 0.8333, 0.6667, 0.0699], ["N", 0.8333, 0.1667, 0.0699], ["Ga", 0.0, 0.5, 0.1121], ["Ga", 0.1667, 0.8333, 0.1121], ["Ga", 0.0, 0.0, 0.1121], ["Ga", 0.1667, 0.3333, 0.1121], ["Ga", 0.3333, 0.6667, 0.1121], ["Ga", 0.3333, 0.1667, 0.1121], ["Ga", 0.5, 0.5, 0.1121], ["Ga", 0.6667, 0.8333, 0.1121], ["Ga", 0.5, 0.0, 0.1121], ["Ga", 0.6667, 0.3333, 0.1121], ["Ga", 0.8333, 0.6667, 0.1121], ["Ga", 0.8333, 0.1667, 0.1121], ["N", 0.1667, 0.6667, 0.126], ["N", 0.3333, 1.0, 0.126], ["N", 0.1667, 0.1667, 0.126], ["N", 0.3333, 0.5, 0.126], ["N", 0.5, 0.8333, 0.126], ["N", 0.5, 0.3333, 0.126], ["N", 0.6667, 0.6667, 0.126], ["N", 0.8333, 1.0, 0.126], ["N", 0.6667, 0.1667, 0.126], ["N", 0.8333, 0.5, 0.126], ["N", 0.0, 0.8333, 0.126], ["N", 1.0, 0.3333, 0.126], ["Ga", 0.1667, 0.6667, 0.1682], ["Ga", 0.3333, 1.0, 0.1682], ["Ga", 0.1667, 0.1667, 0.1682], ["Ga", 0.3333, 0.5, 0.1682], ["Ga", 0.5, 0.8333, 0.1682], ["Ga", 0.5, 0.3333, 0.1682], ["Ga", 0.6667, 0.6667, 0.1682], ["Ga", 0.8333, 1.0, 0.1682], ["Ga", 0.6667, 0.1667, 0.1682], ["Ga", 0.8333, 0.5, 0.1682], ["Ga", 0.0, 0.8333, 0.1682], ["Ga", 1.0, 0.3333, 0.1682], ["N", 0.0, 0.5, 0.182], ["N", 0.1667, 0.8333, 0.182], ["N", 0.0, 0.0, 0.182], ["N", 0.1667, 0.3333, 0.182], ["N", 0.3333, 0.6667, 0.182], ["N", 0.3333, 0.1667, 0.182], ["N", 0.5, 0.5, 0.182], ["N", 0.6667, 0.8333, 0.182], ["N", 0.5, 0.0, 0.182], ["N", 0.6667, 0.3333, 0.182], ["N", 0.8333, 0.6667, 0.182], ["N", 0.8333, 0.1667, 0.182], ["Ga", 0.0, 0.5, 0.2243], ["Ga", 0.1667, 0.8333, 0.2243], ["Ga", 0.0, 0.0, 0.2243], ["Ga", 0.1667, 0.3333, 0.2243], ["Ga", 0.3333, 0.6667, 0.2243], ["Ga", 0.3333, 0.1667, 0.2243], ["Ga", 0.5, 0.5, 0.2243], ["Ga", 0.6667, 0.8333, 0.2243], ["Ga", 0.5, 0.0, 0.2243], ["Ga", 0.6667, 0.3333, 0.2243], ["Ga", 0.8333, 0.6667, 0.2243], ["Ga", 0.8333, 0.1667, 0.2243], ["N", 0.1667, 0.6667, 0.2381], ["N", 0.3333, 1.0, 0.2381], ["N", 0.1667, 0.1667, 0.2381], ["N", 0.3333, 0.5, 0.2381], ["N", 0.5, 0.8333, 0.2381], ["N", 0.5, 0.3333, 0.2381], ["N", 0.6667, 0.6667, 0.2381], ["N", 0.8333, 1.0, 0.2381], ["N", 0.6667, 0.1667, 0.2381], ["N", 0.8333, 0.5, 0.2381], ["N", 0.0, 0.8333, 0.2381], ["N", 1.0, 0.3333, 0.2381], ["H", 0.3333, 1.0, 0.2601], ["H", 0.1667, 0.1667, 0.2601], ["H", 0.3333, 0.5, 0.2601], ["H", 0.5, 0.8333, 0.2601], ["H", 0.6667, 0.6667, 0.2601], ["H", 0.6667, 0.1667, 0.2601], ["H", 0.8333, 0.5, 0.2601], ["H", 0.0, 0.8333, 0.2601], ["H", 1.0, 0.3333, 0.2601], ["O", 0.1286, 0.1256, 0.8069], ["Sc", 0.1671, 0.3107, 0.7971], ["O", 0.9534, 0.3336, 0.922], ["Sc", 0.1802, 0.587, 0.8364], ["O", 0.3593, 0.222, 0.957], ["O", 0.3872, 0.1152, 0.6988], ["O", 0.8683, 0.9353, 0.8772], ["O", 0.4655, 0.4734, 0.643], ["O", 0.6181, 0.3479, 0.9582], ["O", 0.8775, 0.0389, 0.7048], ["Sc", 0.9645, 0.6499, 0.786], ["O", 0.1868, 0.6661, 0.9175], ["O", 0.513, 0.3951, 0.915], ["O", 0.6913, 0.671, 0.7461], ["O", 0.2895, 0.5099, 0.864], ["O", 0.3381, 0.6994, 0.6431], ["Sc", 0.3454, 0.7371, 0.779], ["O", 0.7248, 0.3372, 0.6458], ["O", 0.0381, 0.9773, 0.6476], ["O", 0.5749, 0.3057, 0.7311], ["O", 0.157, 0.6551, 0.798], ["P", 0.4492, 0.0787, 0.7843], ["Sc", 0.7804, 0.3614, 0.9312], ["O", 0.0157, 0.9742, 0.9616], ["P", 0.4892, 0.3609, 0.9469], ["O", 0.405, 0.9486, 0.8933], ["Sc", 0.5957, 0.0281, 0.8849], ["P", 0.612, 0.2758, 0.8663], ["Sc", 0.0029, 0.6093, 0.8899], ["P", 0.599, 0.7961, 0.9285], ["O", 0.3705, 0.8343, 0.6881], ["O", 0.9424, 0.8132, 0.7623], ["P", 0.0529, 0.8078, 0.8479], ["O", 0.8898, 0.7105, 0.9613], ["P", 0.4858, 0.1515, 0.724], ["O", 0.0211, 0.8083, 0.8161], ["P", 0.8139, 0.9893, 0.8528], ["O", 0.6069, 0.8237, 0.7197], ["O", 0.8735, 0.7766, 0.7081], ["O", 0.2677, 0.6076, 0.9625], ["O", 0.6442, 0.2352, 0.8975], ["O", 0.6583, 0.9368, 0.8556], ["Sc", 0.8441, 0.8327, 0.6668], ["Sc", 0.3243, 0.8893, 0.9299], ["O", 0.9175, 0.1899, 0.7938], ["O", 0.0965, 0.3876, 0.7642], ["O", 0.5977, 0.2017, 0.7851], ["O", 0.0, 0.4579, 0.8657], ["P", 0.8504, 0.7151, 0.7375], ["O", 0.3196, 0.2129, 0.6479], ["O", 0.8947, 0.154, 0.8574], ["O", 0.0235, 0.1072, 0.7509], ["O", 0.1961, 0.3557, 0.6433], ["O", 0.43, 0.7269, 0.9224], ["P", 0.6285, 0.7739, 0.7488], ["P", 0.2749, 0.6026, 0.9297], ["O", 0.8905, 0.3362, 0.687], ["P", 0.8537, 0.329, 0.6556], ["O", 0.9225, 0.7167, 0.8665], ["O", 0.5743, 0.0813, 0.7204], ["O", 0.4906, 0.4852, 0.9623], ["P", 0.4006, 0.5282, 0.8408], ["Sc", 0.9483, 0.9855, 0.787], ["O", 0.7049, 0.8523, 0.6456], ["O", 0.7408, 0.9124, 0.7633], ["O", 0.8367, 0.2431, 0.7461], ["P", 0.9407, 0.3037, 0.7708], ["O", 0.049, 0.8591, 0.9183], ["Sc", 0.1993, 0.0065, 0.6775], ["O", 0.3891, 0.0797, 0.7525], ["P", 0.2308, 0.7508, 0.7089], ["P", 0.361, 0.8387, 0.6548], ["O", 0.3544, 0.09, 0.8059], ["P", 0.0195, 0.8443, 0.9508], ["Sc", 0.7185, 0.3878, 0.7649], ["O", 0.283, 0.7621, 0.7394], ["O", 0.897, 0.3988, 0.7881], ["O", 0.8436, 0.9463, 0.8239], ["O", 0.5401, 0.5777, 0.8551], ["O", 0.9932, 0.4586, 0.6431], ["O", 0.8547, 0.1372, 0.9589], ["O", 0.8666, 0.5858, 0.7411], ["O", 0.2393, 0.4665, 0.9165], ["O", 0.1544, 0.8468, 0.9628], ["O", 0.1445, 0.7401, 0.8551], ["Sc", 0.1165, 0.4164, 0.6828], ["O", 0.3801, 0.6282, 0.8196], ["O", 0.8574, 0.3856, 0.9715], ["Sc", 0.6661, 0.5641, 0.8888], ["O", 0.4595, 0.9748, 0.9594], ["O", 0.0258, 0.1651, 0.9177], ["O", 0.646, 0.7065, 0.9132], ["O", 0.2326, 0.8573, 0.6463], ["O", 0.1187, 0.0754, 0.7047], ["O", 0.1352, 0.9604, 0.8588], ["Sc", 0.1083, 0.3363, 0.8814], ["Sc", 0.2773, 0.1614, 0.8384], ["O", 0.8276, 0.5335, 0.9117], ["O", 0.4921, 0.9681, 0.6441], ["O", 0.3499, 0.3868, 0.824], ["O", 0.0945, 0.3824, 0.8268], ["O", 0.317, 0.3865, 0.6877], ["O", 0.0775, 0.2778, 0.7116], ["O", 0.6753, 0.2053, 0.8473], ["O", 0.8383, 0.6802, 0.6456], ["O", 0.7722, 0.5318, 0.7934], ["O", 0.153, 0.8279, 0.703], ["P", 0.9854, 0.237, 0.9412], ["O", 0.1096, 0.3118, 0.9618], ["Sc", 0.8845, 0.299, 0.8319], ["Sc", 0.0563, 0.0284, 0.8931], ["Sc", 0.7244, 0.0391, 0.7278], ["O", 0.6202, 0.797, 0.9608], ["O", 0.4563, 0.2114, 0.8615], ["O", 0.8446, 0.1942, 0.643], ["O", 0.6552, 0.9409, 0.9164], ["P", 0.0258, 0.125, 0.7181], ["O", 0.4478, 0.9398, 0.787], ["P", 0.332, 0.3579, 0.657], ["O", 0.176, 0.2061, 0.8714], ["O", 0.4956, 0.6918, 0.7659], ["O", 0.1628, 0.6009, 0.6982], ["O", 0.6895, 0.4324, 0.862]]}, "structure_after_r2scan": {"lattice_angstrom": [[9.567, 5.524, 0.0], [-9.567, 5.524, 0.0], [0.0, 0.0, 46.32]], "sites_fractional": [["Ga", 0.0032, 0.4999, 0.604], ["Ga", 0.1711, 0.8356, 0.6056], ["Ga", 0.0071, 0.9972, 0.6092], ["Ga", 0.1677, 0.335, 0.603], ["Ga", 0.3394, 0.6692, 0.6033], ["Ga", 0.3363, 0.1743, 0.6067], ["Ga", 0.5046, 0.5028, 0.6046], ["Ga", 0.6737, 0.8347, 0.608], ["Ga", 0.5059, 0.0005, 0.6045], ["Ga", 0.6766, 0.3355, 0.6064], ["Ga", 0.8359, 0.6674, 0.6078], ["Ga", 0.8378, 0.1645, 0.604], ["N", 0.1697, 0.6685, 0.5919], ["N", 0.3381, 0.0066, 0.5931], ["N", 0.1689, 0.1669, 0.5923], ["N", 0.3364, 0.5022, 0.5908], ["N", 0.5072, 0.8352, 0.5912], ["N", 0.5075, 0.3339, 0.5931], ["N", 0.6691, 0.6668, 0.5919], ["N", 0.8429, 0.0009, 0.5925], ["N", 0.6696, 0.1664, 0.5917], ["N", 0.8375, 0.502, 0.5918], ["N", 0.0058, 0.8333, 0.5923], ["N", 0.003, 0.3338, 0.5902], ["Ga", 0.1665, 0.6671, 0.5495], ["Ga", 0.3338, 0.0013, 0.5501], ["Ga", 0.1658, 0.1651, 0.55], ["Ga", 0.334, 0.5005, 0.549], ["Ga", 0.5023, 0.8338, 0.5495], ["Ga", 0.5013, 0.3331, 0.5502], ["Ga", 0.6676, 0.6675, 0.5502], ["Ga", 0.835, 0.9994, 0.5505], ["Ga", 0.667, 0.167, 0.5496], ["Ga", 0.8335, 0.5011, 0.5499], ["Ga", 0.0002, 0.8333, 0.5504], ["Ga", 0.0002, 0.3332, 0.5488], ["N", 0.0, 0.5, 0.5358], ["N", 0.1667, 0.8333, 0.5358], ["N", 0.0, 0.0, 0.5358], ["N", 0.1667, 0.3333, 0.5358], ["N", 0.3333, 0.6667, 0.5358], ["N", 0.3333, 0.1667, 0.5358], ["N", 0.5, 0.5, 0.5358], ["N", 0.6667, 0.8333, 0.5358], ["N", 0.5, 0.0, 0.5358], ["N", 0.6667, 0.3333, 0.5358], ["N", 0.8333, 0.6667, 0.5358], ["N", 0.8333, 0.1667, 0.5358], ["Ga", 0.0, 0.5, 0.4936], ["Ga", 0.1667, 0.8333, 0.4936], ["Ga", 0.0, 0.0, 0.4936], ["Ga", 0.1667, 0.3333, 0.4936], ["Ga", 0.3333, 0.6667, 0.4936], ["Ga", 0.3333, 0.1667, 0.4936], ["Ga", 0.5, 0.5, 0.4936], ["Ga", 0.6667, 0.8333, 0.4936], ["Ga", 0.5, 0.0, 0.4936], ["Ga", 0.6667, 0.3333, 0.4936], ["Ga", 0.8333, 0.6667, 0.4936], ["Ga", 0.8333, 0.1667, 0.4936], ["N", 0.1667, 0.6667, 0.4798], ["N", 0.3333, 1.0, 0.4798], ["N", 0.1667, 0.1667, 0.4798], ["N", 0.3333, 0.5, 0.4798], ["N", 0.5, 0.8333, 0.4798], ["N", 0.5, 0.3333, 0.4798], ["N", 0.6667, 0.6667, 0.4798], ["N", 0.8333, 1.0, 0.4798], ["N", 0.6667, 0.1667, 0.4798], ["N", 0.8333, 0.5, 0.4798], ["N", 0.0, 0.8333, 0.4798], ["N", 1.0, 0.3333, 0.4798], ["Ga", 0.1667, 0.6667, 0.4375], ["Ga", 0.3333, 1.0, 0.4375], ["Ga", 0.1667, 0.1667, 0.4375], ["Ga", 0.3333, 0.5, 0.4375], ["Ga", 0.5, 0.8333, 0.4375], ["Ga", 0.5, 0.3333, 0.4375], ["Ga", 0.6667, 0.6667, 0.4375], ["Ga", 0.8333, 1.0, 0.4375], ["Ga", 0.6667, 0.1667, 0.4375], ["Ga", 0.8333, 0.5, 0.4375], ["Ga", 0.0, 0.8333, 0.4375], ["Ga", 1.0, 0.3333, 0.4375], ["N", 0.0, 0.5, 0.4237], ["N", 0.1667, 0.8333, 0.4237], ["N", 0.0, 0.0, 0.4237], ["N", 0.1667, 0.3333, 0.4237], ["N", 0.3333, 0.6667, 0.4237], ["N", 0.3333, 0.1667, 0.4237], ["N", 0.5, 0.5, 0.4237], ["N", 0.6667, 0.8333, 0.4237], ["N", 0.5, 0.0, 0.4237], ["N", 0.6667, 0.3333, 0.4237], ["N", 0.8333, 0.6667, 0.4237], ["N", 0.8333, 0.1667, 0.4237], ["Ga", 0.0, 0.5, 0.3814], ["Ga", 0.1667, 0.8333, 0.3814], ["Ga", 0.0, 0.0, 0.3814], ["Ga", 0.1667, 0.3333, 0.3814], ["Ga", 0.3333, 0.6667, 0.3814], ["Ga", 0.3333, 0.1667, 0.3814], ["Ga", 0.5, 0.5, 0.3814], ["Ga", 0.6667, 0.8333, 0.3814], ["Ga", 0.5, 0.0, 0.3814], ["Ga", 0.6667, 0.3333, 0.3814], ["Ga", 0.8333, 0.6667, 0.3814], ["Ga", 0.8333, 0.1667, 0.3814], ["N", 0.1667, 0.6667, 0.3676], ["N", 0.3333, 1.0, 0.3676], ["N", 0.1667, 0.1667, 0.3676], ["N", 0.3333, 0.5, 0.3676], ["N", 0.5, 0.8333, 0.3676], ["N", 0.5, 0.3333, 0.3676], ["N", 0.6667, 0.6667, 0.3676], ["N", 0.8333, 1.0, 0.3676], ["N", 0.6667, 0.1667, 0.3676], ["N", 0.8333, 0.5, 0.3676], ["N", 0.0, 0.8333, 0.3676], ["N", 1.0, 0.3333, 0.3676], ["H", 0.3333, 1.0, 0.3456], ["H", 0.1667, 0.1667, 0.3456], ["H", 0.3333, 0.5, 0.3456], ["H", 0.5, 0.8333, 0.3456], ["H", 0.6667, 0.6667, 0.3456], ["H", 0.6667, 0.1667, 0.3456], ["H", 0.8333, 0.5, 0.3456], ["H", 0.0, 0.8333, 0.3456], ["H", 1.0, 0.3333, 0.3456], ["Ga", 0.9821, 0.4889, 0.0006], ["Ga", 0.1659, 0.8352, 0.0034], ["Ga", 0.9985, 0.0011, 0.0013], ["Ga", 0.1595, 0.3324, 0.0003], ["Ga", 0.3252, 0.6609, 0.0006], ["Ga", 0.3369, 0.1741, 0.9985], ["Ga", 0.499, 0.4992, 0.0019], ["Ga", 0.6596, 0.8328, 0.9996], ["Ga", 0.4936, 0.9978, 0.9979], ["Ga", 0.678, 0.3403, 0.9978], ["Ga", 0.8359, 0.6737, 0.0016], ["Ga", 0.8331, 0.1728, 0.9979], ["N", 0.1572, 0.6613, 0.0132], ["N", 0.3319, 0.0053, 0.0136], ["N", 0.1674, 0.1687, 0.0128], ["N", 0.3293, 0.4969, 0.0138], ["N", 0.492, 0.8298, 0.0134], ["N", 0.5033, 0.3337, 0.0141], ["N", 0.666, 0.6699, 0.0133], ["N", 0.829, 0.9995, 0.0126], ["N", 0.6628, 0.1643, 0.0119], ["N", 0.8287, 0.5087, 0.0158], ["N", 0.0005, 0.8377, 0.0159], ["N", 0.9968, 0.3316, 0.0153], ["Ga", 0.1647, 0.665, 0.0559], ["Ga", 0.3345, 0.0022, 0.0558], ["Ga", 0.1677, 0.1672, 0.0556], ["Ga", 0.3325, 0.4992, 0.0561], ["Ga", 0.499, 0.8334, 0.0556], ["Ga", 0.5009, 0.3327, 0.0557], ["Ga", 0.6671, 0.6673, 0.0559], ["Ga", 0.8325, 0.0003, 0.0554], ["Ga", 0.6663, 0.1666, 0.0548], ["Ga", 0.832, 0.5006, 0.0568], ["Ga", 0.9996, 0.8336, 0.0572], ["Ga", 0.9993, 0.3326, 0.0565], ["N", 0.0, 0.5, 0.0699], ["N", 0.1667, 0.8333, 0.0699], ["N", 0.0, 0.0, 0.0699], ["N", 0.1667, 0.3333, 0.0699], ["N", 0.3333, 0.6667, 0.0699], ["N", 0.3333, 0.1667, 0.0699], ["N", 0.5, 0.5, 0.0699], ["N", 0.6667, 0.8333, 0.0699], ["N", 0.5, 0.0, 0.0699], ["N", 0.6667, 0.3333, 0.0699], ["N", 0.8333, 0.6667, 0.0699], ["N", 0.8333, 0.1667, 0.0699], ["Ga", 0.0, 0.5, 0.1121], ["Ga", 0.1667, 0.8333, 0.1121], ["Ga", 0.0, 0.0, 0.1121], ["Ga", 0.1667, 0.3333, 0.1121], ["Ga", 0.3333, 0.6667, 0.1121], ["Ga", 0.3333, 0.1667, 0.1121], ["Ga", 0.5, 0.5, 0.1121], ["Ga", 0.6667, 0.8333, 0.1121], ["Ga", 0.5, 0.0, 0.1121], ["Ga", 0.6667, 0.3333, 0.1121], ["Ga", 0.8333, 0.6667, 0.1121], ["Ga", 0.8333, 0.1667, 0.1121], ["N", 0.1667, 0.6667, 0.126], ["N", 0.3333, 1.0, 0.126], ["N", 0.1667, 0.1667, 0.126], ["N", 0.3333, 0.5, 0.126], ["N", 0.5, 0.8333, 0.126], ["N", 0.5, 0.3333, 0.126], ["N", 0.6667, 0.6667, 0.126], ["N", 0.8333, 1.0, 0.126], ["N", 0.6667, 0.1667, 0.126], ["N", 0.8333, 0.5, 0.126], ["N", 0.0, 0.8333, 0.126], ["N", 1.0, 0.3333, 0.126], ["Ga", 0.1667, 0.6667, 0.1682], ["Ga", 0.3333, 1.0, 0.1682], ["Ga", 0.1667, 0.1667, 0.1682], ["Ga", 0.3333, 0.5, 0.1682], ["Ga", 0.5, 0.8333, 0.1682], ["Ga", 0.5, 0.3333, 0.1682], ["Ga", 0.6667, 0.6667, 0.1682], ["Ga", 0.8333, 1.0, 0.1682], ["Ga", 0.6667, 0.1667, 0.1682], ["Ga", 0.8333, 0.5, 0.1682], ["Ga", 0.0, 0.8333, 0.1682], ["Ga", 1.0, 0.3333, 0.1682], ["N", 0.0, 0.5, 0.182], ["N", 0.1667, 0.8333, 0.182], ["N", 0.0, 0.0, 0.182], ["N", 0.1667, 0.3333, 0.182], ["N", 0.3333, 0.6667, 0.182], ["N", 0.3333, 0.1667, 0.182], ["N", 0.5, 0.5, 0.182], ["N", 0.6667, 0.8333, 0.182], ["N", 0.5, 0.0, 0.182], ["N", 0.6667, 0.3333, 0.182], ["N", 0.8333, 0.6667, 0.182], ["N", 0.8333, 0.1667, 0.182], ["Ga", 0.0, 0.5, 0.2243], ["Ga", 0.1667, 0.8333, 0.2243], ["Ga", 0.0, 0.0, 0.2243], ["Ga", 0.1667, 0.3333, 0.2243], ["Ga", 0.3333, 0.6667, 0.2243], ["Ga", 0.3333, 0.1667, 0.2243], ["Ga", 0.5, 0.5, 0.2243], ["Ga", 0.6667, 0.8333, 0.2243], ["Ga", 0.5, 0.0, 0.2243], ["Ga", 0.6667, 0.3333, 0.2243], ["Ga", 0.8333, 0.6667, 0.2243], ["Ga", 0.8333, 0.1667, 0.2243], ["N", 0.1667, 0.6667, 0.2381], ["N", 0.3333, 1.0, 0.2381], ["N", 0.1667, 0.1667, 0.2381], ["N", 0.3333, 0.5, 0.2381], ["N", 0.5, 0.8333, 0.2381], ["N", 0.5, 0.3333, 0.2381], ["N", 0.6667, 0.6667, 0.2381], ["N", 0.8333, 1.0, 0.2381], ["N", 0.6667, 0.1667, 0.2381], ["N", 0.8333, 0.5, 0.2381], ["N", 0.0, 0.8333, 0.2381], ["N", 1.0, 0.3333, 0.2381], ["H", 0.3333, 1.0, 0.2601], ["H", 0.1667, 0.1667, 0.2601], ["H", 0.3333, 0.5, 0.2601], ["H", 0.5, 0.8333, 0.2601], ["H", 0.6667, 0.6667, 0.2601], ["H", 0.6667, 0.1667, 0.2601], ["H", 0.8333, 0.5, 0.2601], ["H", 0.0, 0.8333, 0.2601], ["H", 1.0, 0.3333, 0.2601], ["O", 0.1184, 0.1136, 0.8071], ["Sc", 0.1592, 0.2997, 0.7979], ["O", 0.9507, 0.3321, 0.9223], ["Sc", 0.1714, 0.5753, 0.8367], ["O", 0.3566, 0.2182, 0.9572], ["O", 0.3804, 0.106, 0.6996], ["O", 0.8551, 0.9205, 0.8774], ["O", 0.461, 0.4706, 0.6433], ["O", 0.6151, 0.3451, 0.9584], ["O", 0.8692, 0.0264, 0.7036], ["Sc", 0.9555, 0.6388, 0.7866], ["O", 0.1798, 0.658, 0.9179], ["O", 0.5086, 0.3887, 0.915], ["O", 0.6802, 0.6571, 0.7465], ["O", 0.2848, 0.5016, 0.864], ["O", 0.3358, 0.6973, 0.6432], ["Sc", 0.3342, 0.7233, 0.7789], ["O", 0.7238, 0.3364, 0.6458], ["O", 0.0344, 0.9732, 0.6479], ["O", 0.5665, 0.2925, 0.7324], ["O", 0.1468, 0.6409, 0.7983], ["P", 0.4387, 0.064, 0.785], ["Sc", 0.7729, 0.3511, 0.9315], ["O", 0.0119, 0.9703, 0.9616], ["P", 0.486, 0.3571, 0.9469], ["O", 0.3985, 0.9424, 0.8937], ["Sc", 0.588, 0.0186, 0.8839], ["P", 0.6017, 0.2651, 0.867], ["Sc", 0.9961, 0.5976, 0.8905], ["P", 0.5928, 0.79, 0.9285], ["O", 0.3645, 0.8296, 0.6885], ["O", 0.9302, 0.8013, 0.7629], ["P", 0.0414, 0.7947, 0.8486], ["O", 0.8874, 0.7067, 0.9616], ["P", 0.4768, 0.1388, 0.7251], ["O", 0.0097, 0.7938, 0.8169], ["P", 0.7999, 0.9723, 0.8526], ["O", 0.5992, 0.8089, 0.7189], ["O", 0.8639, 0.7644, 0.7088], ["O", 0.262, 0.6014, 0.9629], ["O", 0.6352, 0.225, 0.8981], ["O", 0.6438, 0.9183, 0.8554], ["Sc", 0.8396, 0.8288, 0.6675], ["Sc", 0.3228, 0.8813, 0.9304], ["O", 0.9071, 0.1744, 0.7946], ["O", 0.0849, 0.3724, 0.7651], ["O", 0.5863, 0.1882, 0.7864], ["O", 0.9912, 0.4467, 0.866], ["P", 0.8395, 0.7026, 0.7381], ["O", 0.3166, 0.2098, 0.6481], ["O", 0.8784, 0.1367, 0.8571], ["O", 0.0077, 0.0932, 0.7504], ["O", 0.1918, 0.3513, 0.6434], ["O", 0.4233, 0.7225, 0.9228], ["P", 0.6165, 0.7591, 0.7483], ["P", 0.269, 0.5958, 0.93], ["O", 0.8862, 0.3341, 0.6872], ["P", 0.8525, 0.3285, 0.6557], ["O", 0.9112, 0.7037, 0.8674], ["O", 0.5635, 0.0666, 0.7214], ["O", 0.4867, 0.4812, 0.9623], ["P", 0.3938, 0.5174, 0.8405], ["Sc", 0.9368, 0.9748, 0.7871], ["O", 0.7025, 0.8491, 0.6458], ["O", 0.7263, 0.8976, 0.7632], ["O", 0.8262, 0.2251, 0.7468], ["P", 0.9292, 0.2869, 0.7714], ["O", 0.0407, 0.8526, 0.9183], ["Sc", 0.1949, 0.0005, 0.6777], ["O", 0.3791, 0.0665, 0.7533], ["P", 0.2242, 0.7441, 0.7089], ["P", 0.3581, 0.8361, 0.6551], ["O", 0.3422, 0.0726, 0.8067], ["P", 0.016, 0.8406, 0.9509], ["Sc", 0.7076, 0.3752, 0.7665], ["O", 0.2745, 0.7559, 0.7396], ["O", 0.8854, 0.3817, 0.7887], ["O", 0.8321, 0.9289, 0.8241], ["O", 0.5346, 0.5698, 0.8544], ["O", 0.9924, 0.458, 0.6435], ["O", 0.8486, 0.1338, 0.9586], ["O", 0.8559, 0.5734, 0.7421], ["O", 0.2353, 0.4607, 0.9168], ["O", 0.152, 0.8444, 0.9626], ["O", 0.1337, 0.7278, 0.8558], ["Sc", 0.1114, 0.4088, 0.6831], ["O", 0.3697, 0.613, 0.8188], ["O", 0.8536, 0.3793, 0.972], ["Sc", 0.6645, 0.5602, 0.8881], ["O", 0.4572, 0.9708, 0.9599], ["O", 0.018, 0.1594, 0.9174], ["O", 0.6361, 0.6977, 0.9132], ["O", 0.2308, 0.8559, 0.6464], ["O", 0.1113, 0.0654, 0.7052], ["O", 0.1231, 0.9476, 0.8593], ["Sc", 0.1044, 0.3297, 0.8811], ["Sc", 0.267, 0.1478, 0.8386], ["O", 0.8203, 0.5229, 0.912], ["O", 0.4902, 0.9655, 0.6447], ["O", 0.3416, 0.3739, 0.8245], ["O", 0.085, 0.3673, 0.8284], ["O", 0.3119, 0.3811, 0.688], ["O", 0.0674, 0.266, 0.7113], ["O", 0.6643, 0.1934, 0.8481], ["O", 0.8376, 0.6787, 0.6459], ["O", 0.7648, 0.519, 0.7953], ["O", 0.1442, 0.8184, 0.7027], ["P", 0.9803, 0.2325, 0.9411], ["O", 0.1042, 0.3044, 0.9618], ["Sc", 0.8739, 0.2854, 0.8324], ["Sc", 0.0442, 0.0184, 0.8929], ["Sc", 0.7139, 0.0239, 0.7273], ["O", 0.6147, 0.7909, 0.9608], ["O", 0.4463, 0.201, 0.8624], ["O", 0.845, 0.1944, 0.6431], ["O", 0.6489, 0.9346, 0.9163], ["P", 0.0159, 0.1132, 0.7177], ["O", 0.4384, 0.9256, 0.7875], ["P", 0.3276, 0.3541, 0.6573], ["O", 0.165, 0.1945, 0.8711], ["O", 0.4814, 0.6762, 0.7646], ["O", 0.1592, 0.5943, 0.6984], ["O", 0.6802, 0.4212, 0.8625]]}, "definitions": "The barrier for holes is the channel's valence edge less the insulator's, and that for electrons is the insulator's conduction edge less the channel's. By our own rule, the glass's valence edge passes over one filled level for every 20 anions, which in oxides usually puts it 0.2 to 0.7 eV under the highest, and with nitrogen can put it further. Its conduction edge passes over up to as many empty levels that are spread over fewer than ten atoms.", "run_times": ["r²SCAN and HSE06 on the channel's crystal (4 atoms): 11 s on 16 vCPUs (Intel Xeon).", "melt, quench and vibrations of the glass with PET-MAD, 6 runs (108 atoms): 1,776 to 3,409 s each on 4 vCPUs (AMD EPYC).", "r²SCAN relaxation of the glass in the DFT code, 6 runs (108 atoms): 344 to 529 s each on 16 vCPUs (AMD EPYC, Intel Xeon).", "levels of the glass in the DFT code, once with HSE06 and twice with dielectric-dependent PBE0, 6 runs (108 atoms): 253 to 721 s each on 16 vCPUs (AMD EPYC, Intel Xeon).", "melt and quench of the insulator on the channel with PET-MAD, 10 runs (291 atoms): 1,222 to 1,994 s each on 16 vCPUs (AMD EPYC).", "r²SCAN relaxation of the stack in the DFT code, 10 runs (381 atoms): 354 to 1,267 s each on 16 vCPUs (AMD EPYC, Intel Xeon)."]}